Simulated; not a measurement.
{"material": "amorphous SiO₂/largely crystalline HfO₂ with an oxide layer of 75% In and 25% Ge", "family": "dipole layers between amorphous silica and largely crystalline hafnia", "design": {"dopant": "Ge", "codopant": "In", "share": 75}, "added_cations_1e14_per_cm2": {"Ge": 1.81, "In": 5.44}, "method": "Learned potentials made this structure. NEP89 quenched the two films, and PET-MAD relaxed them, and then, with every mass set to 25 u, melted the middle of the stack at 5000 K, held it at 3200 K for 4.5 ps, cooled it to 1400 K in 9 ps and then to 100 K, and relaxed it. r²SCAN at 500 eV (PAW, Γ point, dipole correction) then relaxed it for up to 12 steps, towards 0.12 eV/Å. Atoms tagged 0 stayed where the potentials put them, and those tagged 2 moved as one body. The undoped stacks' and crystalline oxides' values were calculated beforehand in the DFT code, with the same PAW files. A threshold shift is the vacuum step of a blank, which is the same stack with a layer of HfO₂, less this stack's.", "check_against_measurements": "This method missed its check: for six elements, differences between mean shifts were 0.32 V off, where 0.25 was allowed and predicting no change gives 0.44. That supports a large change's direction, and not its size. The other quantities are unchecked. No measured shift was compared for Ge. No measured shift was compared for In.", "limits": "There is no silicon channel, gate metal or fixed charge, and the layer was put at the interface by hand. The potentials have no explicit long-range electrostatics. PET-MAD's energies favour large dipoles more than r²SCAN's do, so it probably exaggerates differences between layers. The slab's free faces can set its gap. The melt's height is fixed by an assumed volume for each oxide, which the added thickness mostly repeats.", "note": "This is one small glass. Its step scatters from glass to glass by 0.6 to 1.2 V, depending on the layer, so only the mean of many is a prediction. A state's shares are as the DFT code divides it among the atoms, and another division would give other shares.", "zero_of_the_shifts": "The blank only adds HfO₂ to HfO₂, which should shift nothing, yet its vacuum step lies 0.26 ± 0.05 V from that of the stack with no layer, for an unknown cause. So the zero of these shifts is unsure by about that much, and those from the blank were mostly more negative than the measured ones. This layer's mean shift is negative from the blank and positive from the stack with no layer, so the calculation doesn't show which way it moves a threshold.", "threshold_shift_of_all_cells_V": {"mean": -0.143, "standard_error": 0.076, "cells": 127, "mean_from_the_stack_with_no_layer": 0.118}, "r2SCAN": {"vacuum_step_hafnia_less_silica_eV": -0.512, "slab_gap_eV": 2.082, "highest_filled_state_shares": {"O": 0.96, "Si": 0.0, "Hf": 0.04, "Ge": 0.0, "In": 0.0}, "lowest_empty_state_shares": {"O": 0.52, "Si": 0.02, "Hf": 0.02, "Ge": 0.02, "In": 0.42}, "threshold_shift_V": -0.883, "largest_force_left_eV_per_angstrom": 0.103, "dopants": {"Ge": {"effective_coordination_number": 3.91, "oxygen_bond_angstrom": 1.761, "share_of_its_oxygens_on_Si": 0.25, "share_of_its_oxygens_on_Hf": 0.38}, "In": {"effective_coordination_number": 4.9, "oxygen_bond_angstrom": 2.148, "share_of_its_oxygens_on_Si": 0.35, "share_of_its_oxygens_on_Hf": 0.61}}, "Si_O_Si_bridges": 43, "oxygens_on_one_Si": 10, "O_O_bonds": 0}, "structure_from_the_learned_potentials": {"cell_angstrom": [10.5, 10.5, 29.0], "elements": "O O Si O Si O O O O O Si Si O O O O O O O Si O O Si O O O O O Si O O O O Si O Si O Si O O Si O O O Si O O O Si O Si Si Si Si Si O O O O O O O O O Si Si Si Si O Si O Si O O O Hf O O O O O O O Hf Hf O O O O O Hf Hf O O O O O O Hf Hf O O Hf O Hf O O Hf Hf O Hf Hf O O Hf O Hf O O Hf O O O O O O Hf O Hf O O Hf O O O Hf O Hf Hf O O Hf Hf O Ge O In O O O O In Ge O In O In O O In O O O In O", "tags": "111011001000011111000100110010101011101010011011010000000011000001111111212212121112222111212211112111111221122112221222212122221122111211222112111111111111111111111", "positions_angstrom": [[0.581, 3.215, 11.782], [10.197, 4.863, 9.572], [2.407, 0.343, 9.477], [2.556, 7.418, 8.737], [0.548, 1.678, 11.341], [8.339, 2.051, 14.945], [2.048, 0.667, 7.91], [3.734, 3.728, 5.976], [1.523, 9.557, 9.876], [0.396, 8.59, 7.692], [4.088, 7.032, 8.386], [5.14, 9.681, 6.857], [4.251, 5.845, 7.299], [7.425, 10.331, 15.744], [4.271, 8.548, 11.582], [5.268, 3.266, 11.597], [0.14, 7.425, 9.948], [0.902, 5.741, 11.779], [7.866, 5.01, 7.587], [4.957, 4.532, 6.66], [5.914, 10.472, 8.059], [8.275, 10.467, 9.24], [1.022, 4.642, 8.55], [4.654, 8.32, 7.596], [7.528, 2.002, 10.964], [6.25, 9.347, 10.31], [7.579, 8.41, 7.888], [7.849, 2.363, 8.326], [6.811, 3.447, 11.259], [9.134, 9.117, 5.815], [0.442, 0.763, 12.745], [1.551, 3.405, 7.638], [7.061, 4.334, 9.93], [1.189, 8.236, 9.04], [5.666, 1.703, 15.193], [10.211, 6.083, 10.709], [3.87, 6.187, 12.207], [7.139, 3.821, 8.406], [2.778, 4.039, 12.636], [9.204, 5.132, 5.444], [1.677, 4.364, 11.439], [6.347, 9.361, 5.782], [3.873, 10.435, 6.184], [2.125, 4.496, 9.839], [4.866, 7.066, 11.327], [7.524, 7.031, 5.701], [7.486, 4.322, 12.455], [1.965, 1.449, 10.581], [2.306, 0.413, 6.326], [3.95, 0.044, 9.815], [7.704, 5.474, 6.038], [7.001, 9.549, 8.882], [0.225, 5.644, 5.832], [2.143, 3.384, 6.096], [7.676, 8.526, 6.262], [5.615, 3.677, 7.877], [6.231, 4.824, 5.632], [2.024, 1.841, 5.593], [4.85, 6.675, 9.753], [9.921, 1.553, 10.196], [0.423, 7.21, 5.376], [0.58, 5.734, 7.425], [1.295, 9.807, 5.66], [1.266, 4.502, 5.267], [0.193, 8.676, 6.1], [3.496, 5.282, 13.466], [7.605, 5.946, 12.477], [8.388, 1.505, 9.662], [8.873, 6.329, 11.556], [7.19, 1.478, 15.91], [4.764, 4.673, 14.297], [4.884, 9.952, 11.026], [9.186, 6.817, 21.898], [7.484, 2.846, 19.923], [7.436, 9.569, 23.672], [5.689, 8.28, 23.292], [1.988, 3.346, 18.456], [2.19, 4.297, 21.708], [7.375, 4.913, 16.511], [3.94, 1.887, 23.731], [0.376, 5.922, 20.057], [4.571, 6.057, 17.125], [6.362, 6.812, 11.875], [9.192, 3.038, 23.296], [0.438, 0.453, 22.198], [5.694, 4.288, 21.712], [0.442, 1.887, 23.725], [4.167, 1.793, 17.635], [3.761, 8.315, 19.036], [7.073, 0.404, 19.906], [9.187, 8.281, 23.291], [9.161, 7.222, 19.523], [3.933, 9.571, 23.666], [7.437, 7.129, 23.719], [3.969, 2.906, 19.913], [7.374, 8.33, 19.328], [9.286, 0.096, 18.026], [7.695, 5.795, 20.03], [7.438, 5.698, 22.192], [7.683, 9.254, 17.489], [5.619, 9.536, 17.672], [5.03, 7.667, 14.921], [5.473, 9.234, 19.664], [4.218, 0.404, 19.999], [2.208, 7.256, 19.747], [3.935, 7.131, 23.718], [3.938, 4.326, 23.664], [2.409, 1.56, 19.368], [0.501, 9.49, 17.473], [0.434, 9.572, 23.663], [3.936, 5.7, 22.192], [5.827, 5.861, 15.627], [9.218, 5.786, 18.096], [7.442, 1.885, 23.733], [3.938, 0.453, 22.204], [0.44, 4.328, 23.66], [3.804, 4.602, 18.678], [5.692, 9.539, 21.714], [2.189, 6.819, 21.894], [5.692, 3.035, 23.299], [2.191, 1.567, 21.91], [0.612, 8.419, 19.31], [5.688, 6.813, 21.902], [9.553, 3.237, 18.488], [2.185, 9.543, 21.708], [9.19, 4.292, 21.709], [2.191, 3.039, 23.294], [5.691, 1.564, 21.917], [7.699, 4.395, 18.59], [0.525, 5.224, 16.32], [9.189, 1.567, 21.912], [7.44, 0.45, 22.205], [0.456, 1.185, 20.087], [3.833, 5.871, 20.14], [2.182, 5.943, 18.254], [2.187, 8.283, 23.288], [9.387, 8.125, 17.528], [5.708, 2.033, 19.29], [0.437, 5.702, 22.186], [7.442, 4.325, 23.667], [9.182, 9.542, 21.712], [9.041, 1.529, 19.447], [0.52, 4.725, 18.286], [0.438, 7.132, 23.714], [1.247, 6.636, 15.503], [2.528, 6.06, 14.488], [6.776, 8.571, 14.288], [1.905, 0.254, 17.964], [7.542, 6.377, 14.055], [3.149, 1.949, 14.668], [7.218, 7.658, 16.261], [8.896, 6.335, 15.961], [4.142, 1.196, 16.038], [7.075, 1.827, 17.483], [4.028, 8.24, 16.777], [3.532, 10.092, 15.615], [4.655, 2.278, 13.192], [10.304, 7.242, 14.768], [4.916, 0.411, 12.316], [1.851, 0.335, 14.382], [5.717, 3.988, 18.443], [0.239, 10.304, 15.468], [8.081, 9.475, 13.108], [9.162, 0.329, 14.102], [1.867, 8.007, 16.495]]}, "structure_after_r2SCAN": {"cell_angstrom": [10.5, 10.5, 29.0], "elements": "O O Si O Si O O O O O Si Si O O O O O O O Si O O Si O O O O O Si O O O O Si O Si O Si O O Si O O O Si O O O Si O Si Si Si Si Si O O O O O O O O O Si Si Si Si O Si O Si O O O Hf O O O O O O O Hf Hf O O O O O Hf Hf O O O O O O Hf Hf O O Hf O Hf O O Hf Hf O Hf Hf O O Hf O Hf O O Hf O O O O O O Hf O Hf O O Hf O O O Hf O Hf Hf O O Hf Hf O Ge O In O O O O In Ge O In O In O O In O O O In O", "tags": "111011001000011111000100110010101011101010011011010000000011000001111111212212121112222111212211112111111221122112221222212122221122111211222112111111111111111111111", "positions_angstrom": [[0.527, 3.174, 11.683], [10.19, 4.823, 9.54], [2.431, 0.326, 9.455], [2.556, 7.418, 8.737], [0.57, 1.649, 11.206], [8.317, 1.901, 14.584], [2.048, 0.667, 7.91], [3.734, 3.728, 5.976], [1.521, 9.559, 9.878], [0.396, 8.59, 7.692], [4.088, 7.032, 8.386], [5.14, 9.681, 6.857], [4.251, 5.845, 7.299], [7.405, 10.185, 15.414], [4.252, 8.484, 11.533], [5.287, 3.123, 11.419], [0.164, 7.398, 9.938], [0.86, 5.68, 11.763], [7.866, 5.01, 7.587], [4.957, 4.532, 6.66], [5.914, 10.472, 8.059], [8.282, 10.451, 9.229], [1.022, 4.642, 8.55], [4.654, 8.32, 7.596], [7.654, 1.971, 10.95], [6.247, 9.294, 10.288], [7.579, 8.41, 7.888], [7.849, 2.363, 8.326], [6.838, 3.365, 11.209], [9.134, 9.117, 5.815], [0.442, 0.672, 12.532], [1.551, 3.405, 7.638], [7.096, 4.314, 9.926], [1.189, 8.236, 9.04], [5.651, 1.571, 14.939], [10.209, 6.048, 10.661], [3.829, 6.062, 12.017], [7.139, 3.821, 8.406], [2.763, 3.924, 12.511], [9.204, 5.132, 5.444], [1.635, 4.313, 11.378], [6.347, 9.361, 5.782], [3.873, 10.435, 6.184], [2.128, 4.53, 9.807], [4.85, 7.012, 11.262], [7.524, 7.031, 5.701], [7.449, 4.258, 12.414], [2.034, 1.478, 10.519], [2.306, 0.413, 6.326], [3.961, -0.029, 9.764], [7.704, 5.474, 6.038], [7.001, 9.549, 8.882], [0.225, 5.644, 5.832], [2.143, 3.384, 6.096], [7.676, 8.526, 6.262], [5.615, 3.677, 7.877], [6.231, 4.824, 5.632], [2.024, 1.841, 5.593], [4.906, 6.652, 9.692], [10.013, 1.541, 9.995], [0.423, 7.21, 5.376], [0.58, 5.734, 7.425], [1.295, 9.807, 5.66], [1.266, 4.502, 5.267], [0.193, 8.676, 6.1], [3.523, 5.161, 13.295], [7.594, 5.872, 12.339], [8.444, 1.491, 9.605], [8.82, 6.27, 11.396], [7.199, 1.337, 15.581], [4.797, 4.495, 14.052], [4.876, 9.89, 10.987], [9.154, 6.528, 21.447], [7.47, 2.647, 19.572], [7.404, 9.281, 23.22], [5.657, 7.992, 22.841], [1.95, 3.108, 18.004], [2.159, 4.008, 21.257], [7.384, 4.722, 16.15], [3.908, 1.598, 23.279], [0.364, 5.655, 19.616], [4.575, 5.88, 16.808], [6.331, 6.752, 11.816], [9.16, 2.749, 22.845], [0.406, 0.164, 21.746], [5.662, 4.0, 21.26], [0.41, 1.598, 23.274], [4.16, 1.609, 17.349], [3.705, 8.077, 18.621], [7.048, 0.167, 19.463], [9.155, 7.993, 22.839], [9.11, 6.999, 19.142], [3.902, 9.282, 23.215], [7.406, 6.84, 23.267], [3.902, 2.711, 19.558], [7.324, 8.104, 18.95], [9.275, -0.099, 17.667], [7.654, 5.561, 19.609], [7.406, 5.409, 21.741], [7.651, 9.127, 17.186], [5.567, 9.403, 17.282], [4.995, 7.498, 14.552], [5.399, 8.988, 19.236], [4.175, 0.166, 19.594], [2.161, 6.984, 19.314], [3.903, 6.842, 23.267], [3.906, 4.037, 23.212], [2.381, 1.358, 18.973], [0.476, 9.306, 17.133], [0.402, 9.283, 23.211], [3.904, 5.411, 21.741], [5.87, 5.744, 15.372], [9.193, 5.59, 17.711], [7.41, 1.596, 23.282], [3.907, 0.164, 21.753], [0.408, 4.039, 23.208], [3.766, 4.35, 18.245], [5.66, 9.251, 21.262], [2.157, 6.531, 21.443], [5.66, 2.746, 22.847], [2.159, 1.278, 21.458], [0.555, 8.167, 18.926], [5.656, 6.524, 21.45], [9.528, 3.027, 18.074], [2.154, 9.254, 21.257], [9.158, 4.003, 21.257], [2.159, 2.75, 22.843], [5.659, 1.275, 21.465], [7.679, 4.153, 18.181], [0.434, 5.068, 15.889], [9.157, 1.279, 21.461], [7.408, 0.161, 21.754], [0.427, 0.965, 19.65], [3.781, 5.621, 19.697], [2.153, 5.707, 17.786], [2.155, 7.994, 22.836], [9.337, 7.954, 17.121], [5.671, 1.856, 19.02], [0.405, 5.413, 21.735], [7.411, 4.037, 23.215], [9.15, 9.254, 21.26], [9.004, 1.347, 19.054], [0.487, 4.498, 17.836], [0.407, 6.843, 23.263], [1.201, 6.508, 15.169], [2.61, 5.939, 14.345], [6.7, 8.493, 14.003], [1.922, 0.046, 17.555], [7.592, 6.33, 13.882], [3.102, 1.824, 14.509], [7.119, 7.507, 16.009], [8.898, 6.255, 15.649], [4.149, 0.986, 15.768], [7.14, 1.674, 17.158], [3.986, 8.052, 16.396], [3.55, 9.908, 15.25], [4.607, 2.253, 13.062], [10.312, 7.153, 14.391], [4.915, 0.348, 12.261], [1.834, 0.198, 14.161], [5.688, 3.757, 18.074], [0.189, 10.117, 15.154], [8.03, 9.327, 12.799], [9.144, 0.161, 13.779], [1.826, 7.858, 16.179]]}, "run_times": ["melt and quench of 2 cells with the learned potential PET-MAD, 64 runs (165 atoms): 2,403 to 6,592 s each on 4 vCPUs (AMD EPYC, Intel Xeon).", "r²SCAN relaxation, 128 runs (165 atoms): 144 to 1,420 s each on 16 vCPUs (AMD EPYC, Intel Xeon).", "HSE06 single point, 4 runs (165 atoms): 436 to 690 s each on 16 vCPUs (AMD EPYC, Intel Xeon)."]}